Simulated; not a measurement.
{"defect": "W in place of Si", "place": "2.0 Å into the Si from interface 1, the (001) interface of Si₀.₇₅Ge₀.₂₅ under Si", "stack": "Si₀.₇₅Ge₀.₂₅ on Si(001)", "series": ["an impurity on one Si site of Si (at atom Si140) in a stack of Si₀.₇₅Ge₀.₂₅ on Si(001), by its element"], "model": "The clean cell has 240 atoms and is 12.2 × 12.2 Å in the plane. It repeats 17 Å of Si₀.₇₅Ge₀.₂₅ and 16 Å of Si, with no vacuum. The cell is a coherent (001) superlattice of 17 Å of Si₀.₇₅Ge₀.₂₅ and 16 Å of Si, with Si's r²SCAN lattice constant in the plane (a = 5.444 Å). The Si₀.₇₅Ge₀.₂₅ is compressed by 0.9%. The alloy is quasi-random, with nearly its mean composition in each plane, and its band edges are those of a small cell that was chosen to match larger random ones'. It was built from the ideal lattices, and r²SCAN relaxed its atoms and, with the alloy ordered, its period.", "method": "Plane-wave PAW DFT in our DFT code, with waves that fade out about a cutoff of 510 eV and end at 561, the one k-point (¼, ¼, ¼) and 0.01 eV of Gaussian smearing. The meta-GGA r²SCAN and the screened hybrid HSE06 each relaxed all the atoms, at a fixed lattice. The learned potential PET-MAD, which knows no charge, relaxed 46 starts near this site and proposed 10 forms. Rough neutral single points, and then the relaxed states' orbitals, suggested which charges could be stable with the Fermi level between about -0.3 and 1.1 eV on HSE06's scale below. No charge past ±4 was tried, nor past ±2 in a cell that differs from the clean one only by an O atom or an added H. r²SCAN relaxed the likeliest forms, and some that were built by rule, with the charge +4, +3, +2, +1, 0, −1, −2, −3 or −4. In each charge that it held, it also relaxed any new form among the lowest two that another learned potential found from those forms and 32 or more distortions. That search had two rounds, whose starts and forms are counted together, repeats included. The second had more and other distortions, and handed up to twice as many forms to r²SCAN. HSE06 relaxed the lowest of them and further starts, with the charge +1, 0, −1 or −2. Each charge's lowest state was then solved again, in every functional, with a free spin and a search for lower electronic states. A charge counts only if it stays at the defect. Its periodic images are removed by this study's own solution of Komsa and Pasquarello's model, with a Gaussian charge and a fitted dipole between layers of calculated permittivity, lined up at the far atoms. As a check, HSE06 relaxed each state again in a cell of twice the area, without that search. A layer's band edges are calculated apart, in the same functional on a k-mesh, and lined up by the potential at its inner atoms. They are the bulk material's, and lack a thin layer's confinement, though a monolayer's are those of the lone sheet. A crystal's have r²SCAN's shift from spin–orbit coupling, which nothing else has, and a glass's lie in the tails of its bands. No energy has vibrations or temperature.", "known_errors": "Against 10 measured levels of dangling bonds at Si and SiC under SiO₂, HSE06 was 0.58 eV off on average (28% of the gap). That failed our check, as it did no better between like cases than predicting no change. On Si its +1/0 levels were on average 0.31 eV too low (28%), and its 0/−1 levels 0.13 eV too high (12%). On SiC those of a C adatom over a second-layer C, which may not be the measured centre, were 2.01 eV too high (62%). Against 46 measured levels of main-group defects in bulk crystals, placed in the middle of such stacks' channels, HSE06 gave a value for 43, and was 0.13 eV off on average (7% of the gap). That missed our marks, but beat predicting no change between like cases. Against 24 measured levels of transition metals placed likewise, HSE06 was 0.18 eV off on average (13% of the gap). That passed our check. Against 7 measured valence offsets of heterojunctions, HSE06 was 0.12 eV off on average (23% of their size). That missed our marks, but beat predicting no change between like cases. HSE06's isotropic hyperfine couplings were a median of 22% from 9 measured ones. That missed our marks, but beat predicting no change between like cases. This stack's HSE06 barrier for holes from Si₀.₇₅Ge₀.₂₅ into Si, as a mean over its interfaces, is 0.04 eV (21%) over the median of 4 laboratories' measurements. A 4×4 k-mesh moved r²SCAN's formation energies of seven defects by up to 0.03 eV (about 1%) in a stack on Si that is 12 Å wide, and a Si vacancy's by 0.18 eV (about 5%) in one of 11 Å. The search for forms had one round unless the method says two, and it can miss a lower one, above all in a glass. After one round, a harder search put some charge over 0.1 eV lower in r²SCAN in 18 of 70 random defects, by 0.55 eV on average (19% of those formation energies) and up to 1.3. After two, a third round did so in 8 of 50 others, by 0.47 eV on average (23% of those formation energies) and up to 1.0. A state with fewer than two unpaired electrons had our DFT code's light search for lower electronic states, and its standard one lowered none of 180 such states. In 139 defects, VASP's r²SCAN levels on the same structures differed by 0.02 eV on average (0.8% of the first layer's HSE06 gap).", "conventions": "Edges, levels and orbitals count from each functional's own valence edge of Si₀.₇₅Ge₀.₂₅, where that layer comes nearest to the defect. A formation energy has the Fermi level there, and exchanges atoms with bcc W and Si. A solid element has its r²SCAN structure, a dense k-mesh, and no spin unless it's Cr, Mn, Fe, Co or Ni. A hybrid's energy for a metal is a doubtful zero, as the program often warned there of an unstable state, and its search lowered Co and Ni by 0.1 to 0.3 eV an atom. Atoms keep their numbers in the clean stack. The near atoms' places count from the defect's centre, with z across the layers. Each is at its periodic image nearest that, so a bond may cross the cell's edge. An IAO charge is an atom's charge in our DFT code's intrinsic atomic orbitals. A distortion includes any shift of whole layers against each other, which so small a cell can exaggerate.", "the_site_in_the_clean_stack_in_HSE06": {"atoms": [{"atom": "Si140", "bonds_angstrom": ["Si 2.354", "Si 2.355", "Si 2.359", "Si 2.362"], "bond_angles_degrees": [108.4, 109.5, 109.5, 109.5, 109.8, 110.1], "iao_charge": 0.0}]}, "band_edges_eV": {"HSE06": {"Si₀.₇₅Ge₀.₂₅": {"valence": 0.0, "conduction": 0.91}, "Si": {"valence": -0.26, "conduction": 0.86}}, "HISS": {"Si₀.₇₅Ge₀.₂₅": {"valence": 0.0, "conduction": 1.17}, "Si": {"valence": -0.28, "conduction": 1.12}}, "TASK": {"Si₀.₇₅Ge₀.₂₅": {"valence": 0.0, "conduction": 0.83}, "Si": {"valence": -0.25, "conduction": 0.75}}, "r²SCAN": {"Si₀.₇₅Ge₀.₂₅": {"valence": 0.0, "conduction": 0.57}, "Si": {"valence": -0.24, "conduction": 0.52}}, "G₀W₀ from HSE06, in the bulk crystal, on HSE06's scale, with no like correction to the defect's levels": {"known_error": "G₀W₀'s edges aren't shown to be better than the hybrids'. It has no vertex terms or vibrations, its gap of Si is 1.41 eV, or 26% over the 1.12 measured at room temperature, and a start from r²SCAN made seven crystals' gaps 6 to 15% narrower.", "Si₀.₇₅Ge₀.₂₅": {"valence": -0.55, "conduction": 0.62}, "Si": {"valence": -0.81, "conduction": 0.6}}}, "lowest held charges as the Fermi level rises through the gap of Si₀.₇₅Ge₀.₂₅": {"HSE06": ["0", "−1"], "HISS": ["0", "−1"], "TASK": ["0", "−1"], "r²SCAN": ["0", "−1"]}, "charge_transition_levels": [{"charges": "0/−1", "eV": {"HSE06": 0.79, "HISS": 1.11, "TASK": 0.75, "r²SCAN": 0.51}, "against Si₀.₇₅Ge₀.₂₅": {"in the gap": ["HSE06", "HISS", "TASK", "r²SCAN"]}, "in_HSE06": {"both_charges_can_be_the_lowest": true, "mass_weighted_distortion_angstrom_root_u": 0.6, "from the edges of Si₀.₇₅Ge₀.₂₅, eV": {"over_valence": 0.79, "under_conduction": 0.12}, "from the edges of Si, eV": {"over_valence": 1.06, "under_conduction": 0.07}, "at the fixed atoms of charge −1": {"vertical_level_eV": 0.74, "relaxation_energy_eV": 0.05}, "eV in a cell of twice the area": 0.8}}], "U = E(q+1) + E(q−1) − 2E(q), in eV, by q": {"−1": {"r²SCAN": 0.2}}, "charge_states": [{"charge": "0", "formation_energy_eV": {"HSE06": 3.83, "HISS": 3.94, "r²SCAN": 3.57}, "in_HSE06": {"net_spin_moment_mu_B": 2, "atoms": [{"atom": "W241", "bonds_angstrom": {"Si130": 2.442, "Si150": 2.444, "Si145": 2.449, "Si125": 2.452}, "bond_angles_degrees": [108.0, 109.3, 109.6, 109.7, 110.0, 110.2], "iao_charge": 0.42}], "new_bonds_angstrom": {"Si125–W241": 2.45, "Si130–W241": 2.44, "Si145–W241": 2.45, "Si150–W241": 2.44}, "largest_move_of_a_host_atom_angstrom": {"within 5 Å": 0.09, "beyond": 0.03}, "hirshfeld_spins": {"W241": 1.56}, "hyperfine_couplings_MHz": [{"atom": "Si130", "isotope": "Si-29", "isotropic": 35.3, "principal_values": [33.7, 34.1, 38.1]}, {"atom": "Si150", "isotope": "Si-29", "isotropic": 34.7, "principal_values": [33.2, 33.2, 37.5]}, {"atom": "Si145", "isotope": "Si-29", "isotropic": 34.6, "principal_values": [33.1, 33.2, 37.5]}, {"atom": "Si125", "isotope": "Si-29", "isotropic": 34.4, "principal_values": [32.9, 32.9, 37.3]}], "localised_orbitals": [{"eV": 1.02, "spin": "down", "filling": 0.0, "share_on_the_near_atoms": 0.53, "largest_shares": {"W241": 0.25}}], "included_correction_for_periodic_images_eV": 0.0, "near_atoms_angstrom": {"W241": [0.0, 0.0, 0.0], "Si130": [0.68, -1.9, -1.38], "Si150": [1.89, 0.62, 1.42], "Si145": [-1.89, -0.65, 1.41], "Si125": [-0.64, 1.89, -1.42], "Si131": [-1.22, 3.66, 0.02], "Si133": [3.67, 1.2, -0.01], "Si116": [1.23, 2.42, -2.76], "Ge120": [-1.22, -2.47, -2.73], "Si156": [1.22, 2.44, 2.75], "Si155": [-2.45, 1.21, 2.75], "Si152": [2.45, -1.24, 2.75], "Si135": [-3.68, -1.23, 0.0], "Si160": [-1.22, -2.46, 2.75], "Si115": [-2.47, 1.25, -2.74], "Si132": [1.23, -3.7, 0.03], "Si112": [2.46, -1.25, -2.76]}}, "change of HSE06's formation energy in a cell of twice the area, eV": 0.0, "higher_forms_without_the_electronic_search": {"r²SCAN": [{"eV_higher": 0.73, "net_spin_moment_mu_B": 0, "new_bonds_angstrom": {"Si125–W241": 2.42, "Si130–W241": 2.41, "Si145–W241": 2.42, "Si150–W241": 2.42}}, {"eV_higher": 0.88, "net_spin_moment_mu_B": 2, "new_bonds_angstrom": {"Si110–W241": 2.85, "Si112–W241": 2.58, "Si116–W241": 2.4, "Si122–W241": 2.89, "Si125–Si145": 2.61, "Si125–W241": 2.52, "Si126–W241": 2.84, "Si130–W241": 2.52, "Si133–W241": 2.54, "Si150–W241": 2.53}, "broken_bonds_angstrom": {"Si116–Si125": 3.1}}, {"eV_higher": 1.02, "net_spin_moment_mu_B": 2, "new_bonds_angstrom": {"Ge105–W241": 3.0, "Si115–W241": 2.58, "Ge120–W241": 2.62, "Si124–W241": 2.88, "Si125–W241": 2.52, "Si128–W241": 2.87, "Si130–W241": 2.54, "Si135–W241": 2.4, "Si145–Si150": 2.61, "Si145–W241": 2.51}, "broken_bonds_angstrom": {"Si135–Si145": 3.11}}, {"eV_higher": 1.45, "net_spin_moment_mu_B": 0, "new_bonds_angstrom": {"Si116–W241": 2.99, "Si125–W241": 2.39, "Si130–W241": 2.36, "Si133–W241": 3.02, "Si145–W241": 2.64, "Si150–W241": 2.36}}]}}, {"charge": "−1", "formation_energy_eV": {"HSE06": 4.63, "HISS": 5.05, "r²SCAN": 4.08}, "in_HSE06": {"net_spin_moment_mu_B": 1, "atoms": [{"atom": "W241", "bonds_angstrom": {"Si130": 2.407, "Si150": 2.41, "Si145": 2.416, "Si125": 2.418}, "bond_angles_degrees": [107.8, 108.8, 109.3, 109.9, 110.0, 111.0], "iao_charge": 0.19}], "new_bonds_angstrom": {"Si125–W241": 2.42, "Si130–W241": 2.41, "Si145–W241": 2.42, "Si150–W241": 2.41}, "largest_move_of_a_host_atom_angstrom": {"within 5 Å": 0.06, "beyond": 0.03}, "hirshfeld_spins": {"W241": 0.82}, "hyperfine_couplings_MHz": [{"atom": "W241", "isotope": "W-183", "isotropic": -29.1, "principal_values": [-49.2, -43.6, 5.5]}, {"atom": "Si133", "isotope": "Si-29", "isotropic": -40.1, "principal_values": [-44.7, -37.8, -37.6]}, {"atom": "Si130", "isotope": "Si-29", "isotropic": 40.9, "principal_values": [39.8, 40.4, 42.5]}, {"atom": "Si145", "isotope": "Si-29", "isotropic": 40.3, "principal_values": [38.9, 39.8, 42.1]}], "localised_orbitals": [{"eV": -0.24, "spin": "up", "filling": 1.0, "share_on_the_near_atoms": 0.55, "largest_shares": {"W241": 0.29}}, {"eV": 0.15, "spin": "up", "filling": 1.0, "share_on_the_near_atoms": 0.8, "largest_shares": {"W241": 0.47}}, {"eV": 0.52, "spin": "down", "filling": 1.0, "share_on_the_near_atoms": 0.77, "largest_shares": {"W241": 0.44}}], "included_correction_for_periodic_images_eV": 0.04, "near_atoms_angstrom": {"W241": [0.01, 0.01, 0.0], "Si130": [0.67, -1.88, -1.34], "Si145": [-1.87, -0.64, 1.38], "Si150": [1.88, 0.62, 1.39], "Si125": [-0.63, 1.88, -1.39], "Si131": [-1.22, 3.66, 0.02], "Si133": [3.67, 1.2, -0.02], "Si116": [1.21, 2.42, -2.76], "Ge120": [-1.19, -2.47, -2.72], "Si155": [-2.45, 1.2, 2.74], "Si156": [1.23, 2.43, 2.75], "Si135": [-3.68, -1.23, -0.01], "Si152": [2.45, -1.22, 2.75], "Si160": [-1.23, -2.45, 2.75], "Si115": [-2.46, 1.26, -2.74], "Si132": [1.23, -3.69, 0.03], "Si112": [2.45, -1.26, -2.76]}}, "change of HSE06's formation energy in a cell of twice the area, eV": 0.01, "higher_forms_without_the_electronic_search": {"r²SCAN": [{"eV_higher": 0.63, "net_spin_moment_mu_B": 1, "new_bonds_angstrom": {"Si125–Si130": 2.63, "Si130–W241": 2.49, "Si132–W241": 2.39, "Si142–W241": 2.85, "Si145–W241": 2.51, "Si149–W241": 2.79, "Si150–W241": 2.58, "Si152–W241": 2.54, "Si160–W241": 2.53, "Si170–W241": 2.87}, "broken_bonds_angstrom": {"Si130–Si132": 3.08}}, {"eV_higher": 0.71, "net_spin_moment_mu_B": 1, "new_bonds_angstrom": {"Si115–W241": 2.5, "Si125–Si130": 2.44, "Si125–Si150": 2.45, "Si125–W241": 2.5, "Si128–W241": 2.53, "Si131–W241": 2.58, "Si135–W241": 2.77, "Si138–W241": 2.87, "Si145–W241": 2.39, "Si148–W241": 2.55, "Si155–W241": 2.84}, "broken_bonds_angstrom": {"Si115–Si125": 3.2, "Si125–Si131": 3.25}}, {"eV_higher": 0.89, "net_spin_moment_mu_B": 1, "new_bonds_angstrom": {"Ge105–W241": 2.97, "Si115–W241": 2.56, "Ge120–W241": 2.6, "Si124–W241": 2.8, "Si125–W241": 2.57, "Si128–W241": 2.87, "Si130–W241": 2.51, "Si135–W241": 2.38, "Si145–Si150": 2.63, "Si145–W241": 2.49}, "broken_bonds_angstrom": {"Si135–Si145": 3.07}}]}}], "charges_tried_and_not_held": {"HSE06": {"+1": "a hole lay in the stack's own filled states, wholly or in part", "−2": "an electron lay in the stack's own empty states, wholly or in part"}, "r²SCAN": {"+4": "a hole lay in the stack's own filled states, wholly or in part", "+3": "a hole lay in the stack's own filled states, wholly or in part", "+1": "a hole lay in the stack's own filled states, wholly or in part", "−3": "an electron lay in the stack's own empty states, wholly or in part", "−4": "an electron lay in the stack's own empty states, wholly or in part"}}, "agreement_of_the_functionals": {"formation_energies_of_one_sign": "2 of 2"}, "run_times": ["r²SCAN relaxation in our DFT code (240 atoms): 38 s on 16 vCPUs (AMD EPYC).", "search of the defect's forms with the learned potential PET-MAD, 2 runs (240 atoms): 214 to 223 s each on 16 vCPUs (AMD EPYC).", "r²SCAN single point with a search for lower states in our DFT code (240 atoms): 121 s on 16 vCPUs (AMD EPYC).", "r²SCAN rough single points on the proposed forms in our DFT code, 2 runs (240 atoms): 37 to 142 s each on 16 vCPUs (AMD EPYC 9755).", "r²SCAN relaxation in our DFT code, 52 runs (240 atoms): 11 to 51 s each on one H100.", "relaxations with a learned potential, and not DFT, 6 runs (240 atoms): 5 to 10 s each on one shared H100.", "r²SCAN single point with a search for lower states in our DFT code, 3 runs (240 atoms): 18 to 31 s each on one H100.", "HSE06 relaxation in our DFT code, 2 runs (240 to 480 atoms): 15 to 34 s each on one H200.", "HSE06 single point with a search for lower states in our DFT code (240 atoms): 36 s on one H200.", "HSE06 relaxation in our DFT code, 6 runs (240 to 480 atoms): 17 to 103 s each on one H100.", "HSE06 single point with a search for lower states in our DFT code, 4 runs (240 atoms): 59 to 142 s each on one H100.", "HISS single point with a search for lower states in our DFT code, 2 runs (240 atoms): 109 to 142 s each on one H100.", "HISS single point with a search for lower states in our DFT code (240 atoms): 59 s on one H200.", "TASK single point with a search for lower states in our DFT code, 2 runs (240 atoms): 19 to 23 s each on one H100.", "TASK single point with a search for lower states in our DFT code (240 atoms): 140 s on 16 vCPUs (AMD EPYC)."]}